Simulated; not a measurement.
{"formula": "CoS2", "space_group": "Pa-3", "property": "relaxed structure and ground state", "method": {"name": "r²SCANh", "program": "dft", "in_general": "The crystal is relaxed with density functional theory in a plane-wave PAW code, using r²SCANh, a hybrid of r²SCAN with a tenth of exact exchange, with spin. DFT starts from a learned potential's guess (PET-MAD or PET-OMat) where that lies near the starting structure, and from the starting structure too where the guess goes far. A few collinear magnetic orders are tried wherever a moment survives, and the relaxation keeps the starting symmetry unless such an order lowers it. All this is at 0 K, for perfectly ordered crystals, without zero-point energy, spin–orbit coupling, a Hubbard U or long-range dispersion forces. Here r²SCAN relaxes each crystal first and searches its magnetic orders. r²SCANh then relaxes it again on a coarser k-mesh, and its energy is corrected to the usual mesh by the change that r²SCAN shows between the two. That leaves an error of about 2 meV per atom in an insulator, and up to 20 in a metal. Where both functionals give a crystal no moments and a gap of over 0.15 eV, and r²SCAN shows that the coarser mesh displaces its structure, that is corrected in the same way.", "caveats": ["The hcp Co that was compared keeps the crystal's symmetry. In our tests in HSE06, a state of its d orbitals with lower symmetry lay up to 0.11 eV per atom below that, though still above fcc Co."]}, "notes": ["r²SCANh began from r²SCAN's result, and ran on a coarser k-mesh. Its energy is corrected to the usual mesh by the change that r²SCAN shows between the two, which in a metal leaves it uncertain by 5 to 20 meV per atom.", "The hcp Co that was compared keeps the crystal's symmetry. In our tests in HSE06, a state of its d orbitals with lower symmetry lay up to 0.11 eV per atom below that, though still above fcc Co."], "structure": {"cell": {"a": 5.553}, "sites": [["Co", "4a", 0, 0, 0], ["S", "8c", 0.3924, 0.3924, 0.3924]], "relaxed_in": "r²SCANh", "starting_structure": "a measured one from the Crystallography Open Database", "before_relaxation": {"space_group": "Pa-3", "cell": {"a": 5.538}, "sites": [["Co", "4a", 0, 0, 0], ["S", "8c", 0.3899, 0.3899, 0.3899]]}}, "values": {"volume_Å3_per_atom": 14.27, "density_g_per_cm3": 4.77, "formation_energy_eV_per_atom": -0.475, "band_gap_eV": 0.0, "magnetic_order": "ferromagnetic", "net_spin_moment_μB_per_formula_unit": 1.0, "largest_atomic_spin_moment_μB": 1.18}, "measured": ["Measured at an unlisted temperature: a = 5.538 Å (Nowack et al., Acta Crystallographica B, 1991; COD 9007682). The relaxed volume is 0.8% larger. In the measured cell, the relaxed fractional coordinates put every atom within 0.03 Å of its measured place."], "notes_on_the_results": {"notes": ["Relaxed CoS₂: space group Pa-3, 12 atoms in the primitive cell, 14.27 Å³ per atom, 4.77 g/cm³", "Neighbours: Co has 6 S at 2.34 Å [CoS₆ octahedron, angles 86 to 94°]. S has 1 S at 2.07 Å and 3 Co at 2.34 Å. The shortest Co–Co distance is 3.93 Å.", "Formation energy: −0.475 eV per atom, from ferromagnetic fcc Co (space group Fm-3m; r²SCANh puts this form 136 meV per atom lower than hcp Co) and orthorhombic S₈ (space group Fddd).", "Magnetism: ferromagnetic, with a net moment of 1.00 μB per formula unit (μ₀M = 0.272 T). The moments within atomic spheres, whose radii are about 0.4 of each atom's shortest bond and so grow with it, are Co 1.18, S −0.05 μB. r²SCAN searched the magnetic orders from 12 collinear starts, and its best with opposed spins was then relaxed in r²SCANh too. In r²SCANh that lies 2.0 meV per Co above parallel spins, give or take 60 on these k-meshes, which is too little to rank them. Only one of the two has a gap, so they may differ in the state of their orbitals and not just in the coupling of their spins. In r²SCAN itself, the best order with opposed spins lies 68 meV per Co above parallel spins.", "r²SCAN had relaxed the crystal to 14.07 Å³ per atom.", "Band gap (r²SCANh): none, so it is a metal. The run keeps the crystal's symmetry, so it would miss a gap that needs orbitals or charges to order."]}, "run_times": {"this_calculation": ["r²SCAN single point, 9 runs (12 atoms): from 5 s (54 k-points, spin-polarised) to 12 s (500 k-points, spin-polarised) on 4 vCPUs (AMD EPYC), summing to 75 s.", "r²SCAN single point, 13 runs (spin-polarised): from 7 s (12 atoms, 250 k-points, light settings) to 29 s (24 atoms, 294 k-points) on 16 vCPUs, summing to 3.7 min.", "r²SCAN relaxation, 3 runs (spin-polarised): from 6 s (12 atoms, 250 k-points, 6 steps) to 96 s (24 atoms, 144 k-points, 6 steps) on 16 vCPUs, summing to 2.0 min.", "r²SCAN+U single point, 15 runs (12 atoms): from 4 s (32 k-points, spin-polarised, light settings) to 13 s (54 k-points, spin-polarised) on 4 vCPUs (AMD EPYC), summing to 2.0 min.", "r²SCAN+U single point, 7 runs (spin-polarised): from 7 s (12 atoms, 250 k-points, light settings) to 68 s (24 atoms, 128 k-points, light settings) on 16 vCPUs, summing to 3.4 min.", "r²SCAN+U search for the lowest filling of the orbitals, 2 runs (12 atoms, 3×3×3 k-mesh, spin-polarised, light settings): 4 to 10 s each on 4 vCPUs (AMD EPYC).", "r²SCANh single point, 6 runs (12 atoms, 5×5×5 k-mesh, spin-polarised): 73 s to 10 min each on 16 vCPUs, summing to 26 min.", "PBEsol+U single point, 8 runs (12 atoms, 3×3×3 k-mesh, spin-polarised): 4 to 9 s each on 4 vCPUs (AMD EPYC), summing to 43 s.", "PBEsol+U search for the lowest filling of the orbitals, 2 runs (12 atoms, 3×3×3 k-mesh, spin-polarised, light settings): 3 to 29 s each on 4 vCPUs (AMD EPYC).", "PBEsol+U single point (12 atoms, 3×3×3 k-mesh, spin-polarised): 9 s on 4 vCPUs (AMD EPYC).", "r²SCANh single point, with its SCF unconverged (12 atoms, 5×5×5 k-mesh, spin-polarised): 51 s on 16 vCPUs (Intel Xeon).", "r²SCANh relaxation (12 atoms, 5×5×5 k-mesh, spin-polarised, 4 steps): 3.3 min on 16 vCPUs (AMD EPYC).", "r²SCANh relaxation, 2 runs (12 atoms, spin-polarised): 1.8 min (64 k-points, 2 steps) and 9.3 min (5×5×5 k-mesh, 9 steps) on 16 vCPUs (AMD EPYC).", "Together these used 14 vCPU-hours."]}}